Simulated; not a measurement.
{"formula": "Zn3P2", "space_group": "P4_2/nmc", "property": "a calculation that gave no result", "of": "the gap's shift by zero-point motion and by warming, and its slope", "method": {"name": "the gap with temperature, starting from the crystal as relaxed in r²SCAN", "program": "Our DFT code; VASP 6.6.1", "settings": {"functional": "r2SCAN"}, "in_general": "Second-order perturbation theory (Allen, Heine and Cardona, non-adiabatic) shifts the ground state's band edges by PBEsol's or r²SCAN's harmonic phonons, corrected for long polar waves. Thermal expansion comes from a learned potential, which relaxes the crystal itself, and its effect from the ground state's method. Anharmonicity, spin–orbit coupling and excitons are omitted. PBE's zero-point shifts mostly lie within 25% of measured ones (Miglio and others, 2020), and slopes are usually too gentle. A run that names no functional takes r²SCAN where the tool allows that for the crystal, and otherwise PBEsol. In our tests on 15 crystals, r²SCAN's zero-point shifts were 40% over measured ones at the median. PBEsol's shifts are ABINIT's or Quantum ESPRESSO 7.5's, with our own pseudopotentials. r²SCAN's are VASP's, from displaced supercells. Our scripts join the sums and work out α, the expansion, supercells' force constants and, outside ABINIT, the longest waves."}, "notes": ["Its times may leave out other runs that it had begun."], "structure": {"origin_choice": 2, "cell": {"a": 8.03, "c": 11.336}, "sites": [["Zn", "8g", 0.25, 0.0335, 0.1354], ["Zn", "8g", 0.25, 0.5029, 0.3972], ["Zn", "8g", 0.25, 0.5336, 0.8568], ["P", "4c", 0.75, 0.25, 0.0029], ["P", "4d", 0.25, 0.25, 0.4957], ["P", "8f", 0.0038, 0.9962, 0.25]], "relaxed_in": "r²SCAN", "starting_structure": "a measured one from the Crystallography Open Database"}, "notes_on_the_results": {"notes": ["The script that sets up and analyses its runs stopped with an error, which tells nothing about the crystal or the program."]}, "run_times": {"this_calculation": ["Our DFT code, r²SCAN DFPT permittivity and Born charges with their ground state (40 atoms, 64 k-points, 240-point k-mesh for the field's response in a reduced basis): 39 min on 32 vCPUs (Intel Xeon)."]}}